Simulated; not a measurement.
{"formula": "Sc3Zn4Ga2", "space_group": "C2/m", "property": "electric field gradients and quadrupole couplings", "method": {"name": "r²SCAN", "program": "dft", "known_error": "In our tests on 74 crystals, none a known magnet or with a U, 83 quadrupole couplings lay typically 10% from the measured ones, but small ones can be far off, and in four salts with nearly degenerate d orbitals Fe's Mössbauer splittings were mostly 1.6 to 3 times too large."}, "notes": ["The gradients are for atoms at rest. Vzz is the tensor's principal value of largest size. A coupling is the size of eQVzz/h, for the isotope's tabulated quadrupole moment Q (Stone, IAEA, INDC(NDS)-0833, 2021). A site's number counts its element's sites in the structure's order.", "The gradients are those of the magnetic state, whose order, uneven filling of the orbitals or slight distortion can give a site a gradient or an asymmetry that the structure's symmetry forbids. Where it makes a site's atoms differ, the largest is given. An NQR line leaves out the hyperfine field of that order, which would split it."], "caution": "Some of these results are doubtful; see the notes after them.", "values": {"sites": {"Sc1": {"Vzz_1e21_V_per_m2": -2.45, "asymmetry": 0.44, "isotope": "45Sc", "quadrupole_coupling_size_MHz": 13.0, "highest_NQR_line_MHz": 2.73}, "Sc2": {"Vzz_1e21_V_per_m2": -2.4, "asymmetry": 0.22, "isotope": "45Sc", "quadrupole_coupling_size_MHz": 12.8, "highest_NQR_line_MHz": 2.73}, "Zn1": {"Vzz_1e21_V_per_m2": 6.4, "asymmetry": 0.26, "isotope": "67Zn", "quadrupole_coupling_size_MHz": 18.9, "highest_NQR_line_MHz": 5.59}, "Zn2": {"Vzz_1e21_V_per_m2": 6.79, "asymmetry": 0.28, "isotope": "67Zn", "quadrupole_coupling_size_MHz": 20.0, "highest_NQR_line_MHz": 5.91}, "Ga": {"Vzz_1e21_V_per_m2": 6.18, "asymmetry": 0.01, "Vzz_axis": "at 88° to its shortest bond (to Zn)", "isotope": "69Ga", "quadrupole_coupling_size_MHz": 25.6, "highest_NQR_line_MHz": 12.8}}}, "structure": {"cell": {"a": 9.845, "b": 4.294, "c": 8.126, "beta": 115.61}, "sites": [["Sc", "2a", 0, 0, 0], ["Sc", "4i", 0.3334, 0, 0.3306], ["Zn", "4i", 0.0653, 0, 0.4006], ["Zn", "4i", 0.2868, 0, 0.9566], ["Ga", "4i", 0.3903, 0, 0.725]], "relaxed_in": "r²SCAN", "starting_structure": "a calculated one from the Alexandria database"}, "ground_state": {"method": "r²SCAN", "program": "dft", "energy_above_hull_meV_per_atom": 20, "magnetic_order": "ferromagnetic"}, "notes_on_the_results": {"notes": ["By Löwdin's projections, Ga's p orbital along the axis of Vzz holds 1.07 electrons, and the two across it 1.13 each on average. These counts move charge from anions to cations, so they compare only between sites with like neighbours, and to about 0.03 electron. In our tests an imbalance of under 0.2 electron followed the gradient poorly.", "At Sc1, Sc2, Zn1 and Zn2, a coarser mesh of k-points may change the gradient by up to a quarter, or by 0.04 × 10²¹ V/m² where it is small.", "The remaining notes are on the crystal's structure and ground state.", "DFT often gives a metal weak moments that the real one lacks, so this one's may not be real."]}, "run_times": {"this_property": ["r²SCAN single point with electric field gradients, 2 runs (9 atoms, spin-polarised): 84 s (1,323 k-points) and 2.5 min (2,800 k-points) on 16 vCPUs (AMD EPYC).", "r²SCAN single point (9 atoms, 576 k-points, spin-polarised): 45 s on 16 vCPUs (AMD EPYC).", "Together these used 75 vCPU-minutes."]}}